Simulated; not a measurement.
{"formula": "Zr2TiO6", "space_group": "P4_2/mnm", "property": "Seebeck coefficient against doping and temperature", "of": {"carriers": "electrons"}, "method": {"name": "Boltzmann equation at a constant relaxation time, on r²SCAN's bands with spin–orbit coupling", "program": "The DFT code and BoltzTraP2 26.3.1", "known_error": "In our only tests with gaps over 1 eV in r²SCAN, on three oxides and TiCoSb, whose gaps reach 2.2 eV, it fell short of all 14 measured coefficients, typically by a third. Our checks add no k-points between the lines that a note describes, so a value can occasionally be off by several times what they show, above all where many bands cross near an edge, as in a supercell."}, "notes": ["Each mass is that of one parabolic band with as many electrons and the same conductivity or Seebeck coefficient.", "The values without an axis are for grains of all orientations side by side.", "While one sign of carrier conducts, the coefficient depends on how the relaxation time changes with energy, and not on its length. The second set of values has scattering in proportion to the density of states, which in doped crystals missed measurements by more, nearly always falling short, and sometimes had the wrong sign.", "Doping only moves the Fermi level in the static crystal's bands, which is crude at 10²¹ per cm³. Phonon drag and polarons are left out, and whether the crystal can be so doped or so heated isn't calculated.", "The remaining notes are on the crystal's structure and ground state.", "The gap in r²SCAN is typically 20 to 30% too narrow, by our tests."], "caution": "Some of these results are doubtful; see the notes after them.", "values": {"net_doping_per_cm3": [1e+18, 1e+19, 1e+20, 1e+21], "seebeck_coefficient_microvolt_per_K": {"300 K": [-754, -556, -358, -173], "600 K": [-826, -628, -430, -233], "900 K": [-859, -660, -462, -264]}, "seebeck_coefficient_with_scattering_by_density_of_states_microvolt_per_K": {"300 K": [-710, -512, -314, -128], "600 K": [-786, -587, -389, -194], "900 K": [-826, -627, -429, -232]}, "seebeck_coefficient_by_axis_microvolt_per_K": {"a": {"300 K": [-770, -572, -375, -193], "600 K": [-846, -648, -450, -253], "900 K": [-875, -677, -478, -279]}, "c": {"300 K": [-740, -541, -344, -154], "600 K": [-803, -604, -406, -209], "900 K": [-835, -637, -439, -240]}}, "conductivity_over_relaxation_time_1e18_per_ohm_m_s": {"300 K": [0.0092, 0.092, 0.91, 8.6], "600 K": [0.0073, 0.073, 0.72, 6.9], "900 K": [0.0055, 0.055, 0.55, 5.3]}, "conductivity_over_relaxation_time_by_axis_1e18_per_ohm_m_s": {"a": {"300 K": [0.0064, 0.064, 0.63, 6.3], "600 K": [0.0059, 0.059, 0.59, 5.8], "900 K": [0.0049, 0.049, 0.49, 4.8]}, "c": {"300 K": [0.015, 0.15, 1.5, 13], "600 K": [0.01, 0.1, 0.99, 9.2], "900 K": [0.0068, 0.068, 0.68, 6.3]}}, "fermi_level_above_the_conduction_band_bottom_eV": {"300 K": [-0.17, -0.11, -0.05, 0.02], "600 K": [-0.39, -0.27, -0.15, -0.02], "900 K": [-0.63, -0.46, -0.28, -0.09]}, "conductivity_mass_in_electron_masses": {"300 K": [3.1, 3.1, 3.1, 3.3], "600 K": [3.9, 3.9, 3.9, 4.1], "900 K": [5.1, 5.1, 5.1, 5.3]}, "seebeck_mass_in_electron_masses": {"300 K": [7.5, 7.5, 7.5, 7.5], "600 K": [6.6, 6.6, 6.6, 6.4], "900 K": [5.6, 5.6, 5.6, 5.5]}, "highest_power_factor_over_relaxation_time_1e10_W_per_m_K2_s": {"300 K": 26, "600 K": 38, "900 K": 37}, "doping_at_that_power_factor_per_cm3": {"300 K": 1e+21, "600 K": 1e+21, "900 K": 1e+21}, "seebeck_coefficient_at_that_power_factor_microvolt_per_K": {"300 K": -173, "600 K": -233, "900 K": -264}, "gap_of_these_bands_eV": 2.99}, "structure": {"cell": {"a": 4.776, "c": 9.473}, "sites": [["Zr", "4e", 0, 0, 0.3327], ["Ti", "2a", 0, 0, 0], ["O", "4f", 0.2951, 0.2951, 0], ["O", "8j", 0.3099, 0.3099, 0.3425]], "relaxed_in": "r²SCAN", "starting_structure": "a calculated one from the Alexandria database"}, "ground_state": {"method": "r²SCAN", "program": "dft", "energy_above_hull_meV_per_atom": 66, "magnetic_order": "none"}, "notes_on_the_results": {"notes": ["The bands have a gap of 2.99 eV, against a gap of 2.99 eV without spin–orbit coupling.", "Within 0.3 eV of their bottom, the conduction bands have minima at a point near k = (0.26, 0, 0) (one valley), at R (2 valleys, 0.04 eV higher), at R (2 valleys, 0.06 eV higher), at Γ (one valley, 0.06 eV higher) and further off at other points. Here k is in the reciprocal axes of the conventional cell. Valleys with a barrier of under 15 meV between them count as one. Where two bands cross, the interpolation can make the crossing look like a valley.", "The sums count the calculated bands' states within 1.2 eV of the band edges, with BoltzTraP2's limit on the Fermi function's argument (fd._FD_XMAX) set to 60. For the second set, our script finds the mean squared velocity at each energy in bins of 0.005 meV, on up to eight randomly shifted k-meshes.", "BoltzTraP2 interpolated the bands from 340 k-points that symmetry leaves distinct, and misses further points near the edges by about 1 meV. The crystal's lattice planes lie up to 9.5 Å apart, so each k-point near a band edge was put on a line of 12 across the zone, at right angles to those planes. As a check, the sums were repeated with lines of half as many, and with a Fourier series that is smoother from one line to the next, each time with other random shifts. That changes the given tables of Seebeck coefficients and conductivities by 1% or less, with a coefficient's size taken as at least 86 μV/K and at most 500.", "The highest power factor is sought among the dopings of 10¹⁷ to 10²¹ per cm³ that give the coefficient the carriers' own sign, and leave the Fermi level within 0.5 eV of the gap. At 300, 600 and 900 K it is still rising at one of those limits."]}, "run_times": {"this_property": ["r²SCAN+SOC single point with band energies, 3 runs (18 atoms, 75 k-points): from 7 s (bands at 8 k-points) to 35 s (bands at 120 k-points) on 16 vCPUs, summing to 58 s.", "r²SCAN+SOC single point with band energies (18 atoms, 75 k-points, bands at 216 k-points): 63 s on 16 vCPUs (Intel Xeon).", "BoltzTraP2, band interpolation and Boltzmann transport, 3 runs (18 atoms, 16 bands): from 19 s to 33 s (both of those: 340 irreducible k-points) on 4 vCPUs (AMD EPYC), summing to 73 s.", "BoltzTraP2, band interpolation and search for valleys (18 atoms, 16 bands, 130 irreducible k-points): 3 s on 4 vCPUs (AMD EPYC).", "Together these used 37 vCPU-minutes."]}}